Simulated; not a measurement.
{"formula": "Ag2Ni2PtO6", "space_group": "C2/m", "property": "band gap", "method": {"name": "HSE06, without phonons or spin–orbit coupling", "program": "dft", "known_error": "In our tests HSE06 and r²SCAN disagreed on which magnets are half-metals, as on Co₂MnSi and Co₂FeSi, and we have no test of one spin's gap against measurement."}, "notes": ["HSE06 exaggerates a metal's splitting of the spins, and can make a half-metal of one that really has no such gap, or no moments.", "The calculation keeps the crystal's symmetry, so it could miss a gap that needs orbitals or charges to order, or atoms to pair.", "Spin–orbit coupling, which is left out, can open a gap in a partly filled 4d or 5d shell.", "The remaining notes are on the crystal's structure and ground state.", "r²SCAN+U can choose the wrong magnetic order, or give one to a crystal that really has none."], "caution": "The crystal's structure or ground state is in some doubt; see the notes after the results.", "structure": {"cell": {"a": 5.251, "b": 8.896, "c": 5.892, "beta": 108.18}, "sites": [["Ag", "4g", 0, 0.3187, 0], ["Ni", "4h", 0, 0.3349, 0.5], ["Pt", "2c", 0, 0, 0.5], ["O", "4i", 0.3924, 0, 0.6967], ["O", "8j", 0.112, 0.1664, 0.3219]], "relaxed_in": "r²SCAN+U (U = 2.4 eV on Ni)", "starting_structure": "a calculated one from the Alexandria database"}, "values": {"band_gap_eV": 0.0, "gap_of_one_spin_eV": 3.28, "sizes_of_the_largest_moments_within_atomic_spheres_μB": {"Ni": 1.44, "Ag": 0.18, "O": 0.1}}, "ground_state": {"method": "r²SCAN+U", "program": "dft", "energy_above_hull_meV_per_atom": 81, "band_gap_eV": 0.0, "band_gap_with_spin_orbit_eV": 0.0, "magnetic_order": "ferromagnetic"}, "notes_on_the_results": {"notes": ["It is a half-metal in HSE06: the minority spin has a gap of 3.28 eV, with the Fermi level about 0.8 eV above the gap's lower edge.", "In r²SCAN+U it is a half-metal too.", "The remaining notes are on the crystal's structure and ground state.", "The crystal comes out as a metal with its U, which suits insulators: a U favours moments, and an order of charges or orbitals that would open a gap can be missed."]}, "run_times": {"this_property": ["HSE06 single point with band energies, 2 runs (11 atoms, 108 k-points, bands at 13 k-points, spin-polarised): 58 to 70 s each on 16 vCPUs (AMD EPYC).", "PBEsol+U single point, 2 runs (11 atoms, 3×3×3 k-mesh, spin-polarised): 6 to 7 s each on 4 vCPUs (AMD EPYC).", "PBEsol+U search for the lowest filling of the orbitals (11 atoms, 3×3×3 k-mesh, spin-polarised, light settings): 17 s on 4 vCPUs (AMD EPYC).", "Together these used 36 vCPU-minutes."]}}